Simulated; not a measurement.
{"formula": "CsCaNpCl6", "space_group": "P-31c", "property": "orbital make-up of the electronic states", "method": {"name": "r²SCAN+U (U = 1 eV on Np), with Löwdin's projections of the states", "program": "dft", "known_error": "We haven't tested it with a U on an f shell, and without a U another choice of orbitals often changes a share by 10 to 60% of itself, and typically moves a centre by 0.1 eV, or by 0.3 for an early metal's d and 0.7 for a metal's p."}, "notes": ["The DFT code projects the states on free atoms' orbitals, made orthogonal by Löwdin's method, and our own script averages over energy, so counts and shares are approximate.", "A shell's centre is the mean energy of the middle 80% of its filled states, over all its element's atoms, and its marks are the means around their 10% and 90% points. Its count includes its share of the bonds, so a formally empty shell has one too.", "Energies are from the valence-band top, and states are counted down to −12 eV, or −17 for Cs 5p, Np 6d and Cl 3p. A shell may have gaps between its marks, so its centre is a mean and needn't be a level. Weight in a distant band can pull a mark far out, and the centre too.", "The U lowers the filled states of the shell that it acts on and raises the empty ones, so these figures depend on its size.", "In reality the 5f states of Np are much changed by spin–orbit coupling and by correlation, which are left out, so their figures are only a rough guide.", "The shares of the highest filled and the lowest empty state are means over any states that are degenerate with them. Those within 0.3 eV can differ, since a flatter band nearby can outweigh that state.", "The rest of the states lies in shells that aren't named, such as most elements' outer s, or in no orbital, as between the atoms. Most metals' empty p shells aren't projected on, so their neighbours' counts and shares take in part of that weight.", "The empty d shell of Ca is projected on for the shares, and not for the counts.", "The empty d shell of Cs isn't projected on, so the other atoms' shares take in part of that weight.", "The d shells of Ca and Np are wide enough to take in part of the neighbours' states, so their weight in the filled states can be too high.", "These states are calculated without spin–orbit coupling, which would split Cs 5p.", "The remaining notes are on the crystal's structure and ground state.", "The ground state's moments on neptunium are the spins alone, without the orbital moments that spin–orbit coupling brings. The real moments on neptunium, and their order, may be quite different, or they may vanish.", "With spin–orbit coupling a gap in r²SCAN+U is usually too narrow, so it needn't be nearer the real one than the gap without.", "r²SCAN+U can choose the wrong magnetic order, or give one to a crystal that really has none."], "caution": "The crystal's structure or ground state is in some doubt; see the notes after the results.", "structure": {"cell": {"a": 7.278, "c": 14.944}, "sites": [["Cs", "2b", 0, 0, 0], ["Ca", "2c", "1/3", "2/3", 0.25], ["Np", "2d", "2/3", "1/3", 0.25], ["Cl", "12i", -0.0028, 0.3742, 0.6476]], "relaxed_in": "r²SCAN+U (U = 1 eV on Np)", "starting_structure": "a calculated one from the Alexandria database"}, "values": {"filled_shells": {"Cs 5p": {"electrons_per_atom": 6.0, "centre_eV": -7.75, "lower_mark_eV": -7.8, "upper_mark_eV": -7.7}, "Np 6d": {"electrons_per_atom": 1.6, "centre_eV": null, "lower_mark_eV": null, "upper_mark_eV": -3.0}, "Np 5f": {"electrons_per_atom": 4.2, "centre_eV": -0.22, "lower_mark_eV": -1.9, "upper_mark_eV": 0.0}, "Cl 3p": {"electrons_per_atom": 5.6, "centre_eV": -3.01, "lower_mark_eV": -3.8, "upper_mark_eV": -2.4}}, "shares_within_0.3_eV_of_the_valence_band_top_percent": {"Np 5f": 91, "Cl 3p": 8, "the rest": 1}, "shares_within_0.3_eV_of_the_conduction_band_bottom_percent": {"Np 5f": 96, "Cl 3p": 2, "the rest": 1}, "shares_of_the_highest_filled_state_percent": {"Np 5f": 85, "Cl 3p": 14, "the rest": 1}, "shares_of_the_lowest_empty_state_percent": {"Np 5f": 97, "Cl 3p": 1, "Ca 3d": 1, "the rest": 1}, "other_spins_edge_below_the_valence_band_top_eV": 2.32, "other_spins_edge_above_the_conduction_band_bottom_eV": 0.84, "top_and_bottom_have_opposite_spins": false}, "ground_state": {"method": "r²SCAN+U", "program": "dft", "energy_above_hull_meV_per_atom": 49, "magnetic_order": "ferromagnetic", "kind_of_order_is_decided_in_this_method": false}, "notes_on_the_results": {"notes": ["Part of Np 6d lies far down, among the s bands, which pull its lower mark down to −15.2 eV, and can pull its centre too, which comes out at −5.53 eV, so neither is given as a value.", "The highest energy at which Cs 5p holds most of the states is −7.72 eV, and the next band begins 3.60 eV above that.", "The remaining notes are on the crystal's structure and ground state.", "The magnetic order is undecided, since the lowest states are too close to rank with confidence. The spins lie 7.3 Å or more apart and hardly couple, so they would be paramagnetic at all but the lowest temperatures.", "The electrons with a U may settle in several states, and this is the lowest that a search found in this cell."]}, "run_times": {"this_property": ["r²SCAN+U single point with density of states, 2 runs (18 atoms, 48 k-points, 324-point k-mesh for the density of states, spin-polarised): 73 s to 1.9 min each on 16 vCPUs (Intel Xeon).", "Of these, the runs added for the analysis of the shells (methods run: r²SCAN+U) used 31 vCPU-minutes.", "Of these, the runs added for the analysis of the band edges (methods run: r²SCAN+U) used 19 vCPU-minutes.", "A calculation may also rest on runs that weren't added for it."]}}